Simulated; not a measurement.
{"series": "Ions by the loss of Br from SiMe₃₋ₙBrₙ, in the gas", "what_changes": "the number of Me ligands that Br replaces, n", "about": "These values are gathered from the members' own records, and the series may have further members that aren't given here. A pair of members is compared in the methods that have both. The methods disagree on it if two put it in opposite orders, each by more than any stated margin, and it's otherwise too close to tell if one is within that margin. Signs are counted likewise. A percentage is null where the mean size is within the margin. Agreement between methods doesn't show that they're right.", "quantities": [{"quantity": "the threshold at 0 K of dissociative attachment, with the electron on what is lost, in eV", "methods_and_checks": ["A threshold is the least energy that an electron has to bring for the parts at rest, with no barrier or resonance calculated, and a negative one means that the step gives out energy. Single points in PySCF, in a triple-zeta basis with diffuse functions (quadruple zeta for CCSD(T)), on ωB97X-D3(BJ) structures, with a shared spin–orbit shift and, unless the value is vertical, zero-point energy. A member may never have been made. Each ion has the lowest form that any start reached. Other isomers weren't searched for, and may lie lower. Thresholds of attachment aren't checked against measurements."], "members": [{"member": "e⁻ + SiMe2Br → SiMe2 + Br⁻", "ωB97M-V": -0.3, "PBE0-D3(BJ)": 0.05, "r²SCAN-D4": 0.13, "B2GP-PLYP-D3(BJ)": -0.09, "CCSD(T)": -0.24}, {"member": "e⁻ + SiMeBr2 → SiMeBr + Br⁻", "ωB97M-V": -0.75, "PBE0-D3(BJ)": -0.4, "r²SCAN-D4": -0.33, "B2GP-PLYP-D3(BJ)": -0.54, "CCSD(T)": -0.68}, {"member": "e⁻ + SiBr3 → SiBr2 + Br⁻", "ωB97M-V": -1.24, "PBE0-D3(BJ)": -0.9, "r²SCAN-D4": -0.84, "B2GP-PLYP-D3(BJ)": -1.03, "CCSD(T)": -1.16}], "agreement": {"margin": 0.05, "all methods": {"on_each_member's_sign": {"agree": 2, "disagree": 1}, "on_each_pair's_order": {"agree": 3, "disagree": 0}}, "PBE0-D3(BJ) against ωB97M-V": {"on_each_member's_sign": {"agree": 2, "disagree": 0, "too_close_to_tell": 1}, "on_each_pair's_order": {"agree": 3, "disagree": 0}, "mean_difference": 0.347, "mean_absolute_difference_as_percent_of_the_mean_size": 45.4, "mean_absolute_difference_in_changes_between_members_as_percent_of_their_mean_size": 1.1}, "r²SCAN-D4 against ωB97M-V": {"on_each_member's_sign": {"agree": 2, "disagree": 1}, "on_each_pair's_order": {"agree": 3, "disagree": 0}, "mean_difference": 0.417, "mean_absolute_difference_as_percent_of_the_mean_size": 54.6, "mean_absolute_difference_in_changes_between_members_as_percent_of_their_mean_size": 3.2}, "B2GP-PLYP-D3(BJ) against ωB97M-V": {"on_each_member's_sign": {"agree": 3, "disagree": 0}, "on_each_pair's_order": {"agree": 3, "disagree": 0}, "mean_difference": 0.21, "mean_absolute_difference_as_percent_of_the_mean_size": 27.5, "mean_absolute_difference_in_changes_between_members_as_percent_of_their_mean_size": 0.0}, "CCSD(T) against ωB97M-V": {"on_each_member's_sign": {"agree": 3, "disagree": 0}, "on_each_pair's_order": {"agree": 3, "disagree": 0}, "mean_difference": 0.07, "mean_absolute_difference_as_percent_of_the_mean_size": 9.2, "mean_absolute_difference_in_changes_between_members_as_percent_of_their_mean_size": 2.1}}}, {"quantity": "the threshold at 0 K of dissociative ionisation, in eV", "methods_and_checks": ["A threshold is the least energy that an electron has to bring for the parts at rest, with no barrier or resonance calculated, and a negative one means that the step gives out energy. Single points in PySCF, in a triple-zeta basis with diffuse functions (quadruple zeta for CCSD(T)), on ωB97X-D3(BJ) structures, with a shared spin–orbit shift and, unless the value is vertical, zero-point energy. A member may never have been made. Each ion has the lowest form that any start reached. Other isomers weren't searched for, and may lie lower. The check that follows covers only the members that are marked as within it. On 16 measured thresholds of dissociative ionisation (of halomethanes, three hydrides and three carbonyls), ωB97M-V is off by a mean of 0.25 eV (2.1%), which passes the limit of 3% that was set beforehand, as do its trends."], "members": [{"member": "e⁻ + SiMe2Br → SiMe2⁺ + Br + 2 e⁻", "ωB97M-V": 10.67, "PBE0-D3(BJ)": 10.88, "r²SCAN-D4": 10.93, "B2GP-PLYP-D3(BJ)": 10.78, "CCSD(T)": 10.87}, {"member": "e⁻ + SiMeBr2 → SiMeBr⁺ + Br + 2 e⁻", "ωB97M-V": 10.95, "PBE0-D3(BJ)": 11.16, "r²SCAN-D4": 11.19, "B2GP-PLYP-D3(BJ)": 11.05, "CCSD(T)": 11.1}, {"member": "e⁻ + SiBr3 → SiBr2⁺ + Br + 2 e⁻", "ωB97M-V": 11.27, "PBE0-D3(BJ)": 11.47, "r²SCAN-D4": 11.48, "B2GP-PLYP-D3(BJ)": 11.35, "CCSD(T)": 11.37}], "agreement": {"margin": 0.05, "all methods": {"on_each_member's_sign": {"agree": 3, "disagree": 0}, "on_each_pair's_order": {"agree": 3, "disagree": 0}}, "PBE0-D3(BJ) against ωB97M-V": {"on_each_member's_sign": {"agree": 3, "disagree": 0}, "on_each_pair's_order": {"agree": 3, "disagree": 0}, "mean_difference": 0.207, "mean_absolute_difference_as_percent_of_the_mean_size": 1.9, "mean_absolute_difference_in_changes_between_members_as_percent_of_their_mean_size": 1.7}, "r²SCAN-D4 against ωB97M-V": {"on_each_member's_sign": {"agree": 3, "disagree": 0}, "on_each_pair's_order": {"agree": 3, "disagree": 0}, "mean_difference": 0.237, "mean_absolute_difference_as_percent_of_the_mean_size": 2.2, "mean_absolute_difference_in_changes_between_members_as_percent_of_their_mean_size": 8.3}, "B2GP-PLYP-D3(BJ) against ωB97M-V": {"on_each_member's_sign": {"agree": 3, "disagree": 0}, "on_each_pair's_order": {"agree": 3, "disagree": 0}, "mean_difference": 0.0967, "mean_absolute_difference_as_percent_of_the_mean_size": 0.9, "mean_absolute_difference_in_changes_between_members_as_percent_of_their_mean_size": 5.0}, "CCSD(T) against ωB97M-V": {"on_each_member's_sign": {"agree": 3, "disagree": 0}, "on_each_pair's_order": {"agree": 3, "disagree": 0}, "mean_difference": 0.15, "mean_absolute_difference_as_percent_of_the_mean_size": 1.4, "mean_absolute_difference_in_changes_between_members_as_percent_of_their_mean_size": 16.7}}}, {"quantity": "the threshold at 0 K of dissociative attachment, with the electron on what remains, in eV", "methods_and_checks": ["A threshold is the least energy that an electron has to bring for the parts at rest, with no barrier or resonance calculated, and a negative one means that the step gives out energy. Single points in PySCF, in a triple-zeta basis with diffuse functions (quadruple zeta for CCSD(T)), on ωB97X-D3(BJ) structures, with a shared spin–orbit shift and, unless the value is vertical, zero-point energy. A member may never have been made. Each ion has the lowest form that any start reached. Other isomers weren't searched for, and may lie lower. Thresholds of attachment aren't checked against measurements."], "members": [{"member": "e⁻ + SiMe2Br → SiMe2⁻ + Br", "ωB97M-V": 2.6, "PBE0-D3(BJ)": 2.76, "r²SCAN-D4": 2.79, "B2GP-PLYP-D3(BJ)": 2.73, "CCSD(T)": 2.57}, {"member": "e⁻ + SiMeBr2 → SiMeBr⁻ + Br", "ωB97M-V": 1.6, "PBE0-D3(BJ)": 1.77, "r²SCAN-D4": 1.84, "B2GP-PLYP-D3(BJ)": 1.73, "CCSD(T)": 1.59}, {"member": "e⁻ + SiBr3 → SiBr2⁻ + Br", "ωB97M-V": 0.65, "PBE0-D3(BJ)": 0.81, "r²SCAN-D4": 0.9, "B2GP-PLYP-D3(BJ)": 0.78, "CCSD(T)": 0.65}], "agreement": {"margin": 0.05, "all methods": {"on_each_member's_sign": {"agree": 3, "disagree": 0}, "on_each_pair's_order": {"agree": 3, "disagree": 0}}, "PBE0-D3(BJ) against ωB97M-V": {"on_each_member's_sign": {"agree": 3, "disagree": 0}, "on_each_pair's_order": {"agree": 3, "disagree": 0}, "mean_difference": 0.163, "mean_absolute_difference_as_percent_of_the_mean_size": 10.1, "mean_absolute_difference_in_changes_between_members_as_percent_of_their_mean_size": 0.5}, "r²SCAN-D4 against ωB97M-V": {"on_each_member's_sign": {"agree": 3, "disagree": 0}, "on_each_pair's_order": {"agree": 3, "disagree": 0}, "mean_difference": 0.227, "mean_absolute_difference_as_percent_of_the_mean_size": 14.0, "mean_absolute_difference_in_changes_between_members_as_percent_of_their_mean_size": 3.1}, "B2GP-PLYP-D3(BJ) against ωB97M-V": {"on_each_member's_sign": {"agree": 3, "disagree": 0}, "on_each_pair's_order": {"agree": 3, "disagree": 0}, "mean_difference": 0.13, "mean_absolute_difference_as_percent_of_the_mean_size": 8.0, "mean_absolute_difference_in_changes_between_members_as_percent_of_their_mean_size": 0.0}, "CCSD(T) against ωB97M-V": {"on_each_member's_sign": {"agree": 3, "disagree": 0}, "on_each_pair's_order": {"agree": 3, "disagree": 0}, "mean_difference": -0.0133, "mean_absolute_difference_as_percent_of_the_mean_size": 0.8, "mean_absolute_difference_in_changes_between_members_as_percent_of_their_mean_size": 1.5}}}]}